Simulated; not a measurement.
{"formula": "Zr3ZnN", "space_group": "Pm-3m", "property": "optical response and colour of a metal", "method": {"name": "r²SCAN", "program": "dft", "known_error": "In our tests on 21 metals, its reflectance near 633 nm missed the measured one by 4 percentage points in the median, but by 19 to 28 in copper, TiN and AuAl₂, and in an earlier test by 38 in VN."}, "notes": ["The spectrum is that of independent particles, without local fields or spin–orbit coupling. The free electrons' damping isn't calculated, but taken as 0.1 eV. The transitions between bands are smeared by 0.1 eV, and their lifetimes, which would smooth peaks and dips, are left out.", "A reflectance is a flat surface's at normal incidence, and the colour is that of its mirror reflection in daylight. They and ε are means over polarisations. The film is free-standing and has that mean ε, and the sunlight is AM1.5G. The sphere is far smaller than the wavelength, and a value for a range is a mean over photon energy. The dip is the lowest clear local minimum from 390 to 750 nm, and its place is only rough.", "The lowest plasmon is taken as the first energy at which ε₁ rises through zero with an ε₂ under 2, or under 5 if that zero is sharp. The strongest peak of energy loss can lie far higher."], "values": {"unscreened_plasma_energy_of_free_electrons_eV": 3.56, "lowest_plasmon_eV": 4.81, "interband_onset_eV": null, "width_of_clear_window_above_plasmon_eV": 0.0, "reflectance_percent": {"450 nm": 58, "550 nm": 50, "633 nm": 52, "650 nm": 50}, "permittivity_at_633_nm": {"ε1": 11, "ε2": 24}, "dip_in_reflectance": {"wavelength_nm": 700, "reflectance_percent": 48}, "interband_ε2": {"0.5 eV": 15, "0.75 eV": 30, "1 eV": 27, "1.25 eV": 25, "1.5 eV": 20, "2 eV": 25, "3 eV": 18, "5 eV": 7.1}, "colour_CIELAB": {"L*": 77, "a*": 4, "b*": -5, "C*": 6}, "sunlight_absorbed_by_an_opaque_piece_percent": 47, "daylight_through_a_10_nm_film_percent": 20, "absorption_of_a_small_sphere_in_water_um2_per_um3": {"400 to 700 nm": 11, "700 to 1350 nm": 5.1}, "mean_interband_ε2_from_800_to_2500_nm": 25}, "structure": {"cell": {"a": 4.434}, "sites": [["Zr", "3c", 0, 0.5, 0.5], ["Zn", "1a", 0, 0, 0], ["N", "1b", 0.5, 0.5, 0.5]], "relaxed_in": "r²SCAN", "starting_structure": "a calculated one from the Alexandria database"}, "ground_state": {"method": "r²SCAN", "program": "dft", "energy_above_hull_meV_per_atom": 108, "magnetic_order": "none"}, "notes_on_the_results": {"notes": ["The mean ε₁ first rises through zero at 0.51 eV, but with an ε₂ of 25 that is too damped to count as a plasmon. The lowest zero that is sharp, or has little loss, is the plasmon at 4.81 eV.", "Up to 8 eV, the mean ε₂ of the transitions between bands has local peaks of 30 at 0.8 eV, 25 at 2.0 eV, 24 at 2.6 eV and 11 at 6.3 eV. It is already over 1 at 0.3 eV, the lowest energy that is looked at, so no onset is given. It is over 1 at the plasmon, so no clear window, in which it would stay under 1, opens there.", "Between 0.5 and 5 eV, a small sphere of it in water absorbs with its most prominent peak at 4.66 eV, where its cross-section for each volume is 85 μm² per μm³ and ε is −1.7 + 5.3i. The sphere's plasmon needs ε₁ near −3.5 and a small ε₂.", "The remaining notes are on the crystal's structure and ground state.", "The crystal lies 108 meV per atom above another structure of this formula, one from the Materials Project in space group Cmcm."]}, "run_times": {"this_property": ["r²SCAN single point with independent-particle optics (5 atoms, 686 k-points, 69 bands, k·p interpolation between the k-points): 30 s on 4 vCPUs (AMD EPYC)."]}}